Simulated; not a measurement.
{"formula": "Hf2MoO4(PO4)2", "space_group": "Pbcn", "property": "spin–orbit splittings at the band edges", "method": {"name": "r²SCAN with spin–orbit coupling", "program": "dft", "known_error": "In our tests on 11 semiconductors with no atom heavier than tellurium, r²SCAN's split-off energies were typically 5% under the measured ones (in Carrier and Wei, arXiv:cond-mat/0403409), while its gaps are usually too narrow, and its spin splittings have had only one test against measurement (Sakano et al., arXiv:1205.3005)."}, "notes": ["The bands, and so the gap, were made self-consistent with spin–orbit coupling, with no atom moved.", "The crystal has an inversion, which with time reversal keeps every level twofold, so no band's spins are split.", "Coordinates of k are in the reciprocal axes of the conventional cell.", "The remaining notes are on the crystal's structure and ground state.", "In a wide-gap oxide of Ti, V, Nb, Ta, Mo or W, the gap in r²SCAN is typically 0 to 15% below the measured edge of absorption, by our tests."], "structure": {"cell": {"a": 12.316, "b": 9.174, "c": 9.339}, "sites": [["Hf", "8d", 0.13, 0.2263, 0.0479], ["Mo", "4c", 0, 0.5382, 0.25], ["P", "8d", 0.1439, 0.1163, 0.3945], ["O", "8d", 0.028, 0.1701, 0.4167], ["O", "8d", 0.0698, 0.3502, 0.8728], ["O", "8d", 0.0939, 0.4261, 0.1603], ["O", "8d", 0.1517, 0.0467, 0.9279], ["O", "8d", 0.1772, 0.1412, 0.2379], ["O", "8d", 0.2201, 0.1996, 0.4945]], "relaxed_in": "r²SCAN", "starting_structure": "a guess, made by putting other elements into another crystal's structure, and relaxing or resizing it with learned potentials"}, "values": {"r²SCAN_gap_without_the_coupling_eV": 3.7, "r²SCAN_gap_with_the_coupling_eV": 3.69, "valence_top_at": "Γ", "conduction_bottom_at": "near k = (0, 0.23, 0.02)", "valence_spin_splitting_meV": 0, "valence_spin_splitting_coefficient_α_eV_Å": 0, "conduction_spin_splitting_meV": 0, "conduction_spin_splitting_coefficient_α_eV_Å": 0}, "ground_state": {"method": "r²SCAN", "program": "dft", "energy_above_hull_meV_per_atom": 0, "magnetic_order": "none"}, "notes_on_the_results": {"notes": ["Without the coupling, neither edge is a threefold level that lies clear of the other bands, so no split-off energy is given."]}, "run_times": {"this_property": ["r²SCAN+SOC single point with band energies (68 atoms, 8 k-points, with a search for the band edges over many further k-points): 91 s on 16 vCPUs (Intel Xeon)."]}}